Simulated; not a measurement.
{"series": "Core levels after adsorption of compounds of Mo on hydroxylated monoclinic HfO₂(-111), with 2.3 terminal OH, 2.3 bridging OH and 2.3 H₂O per nm²", "what_changes": "the ligands", "about": "These values are gathered from the members' own records, and the series may have further members that aren't given here. A pair of members is compared in the methods that have both. The methods disagree on it if two put it in opposite orders, each by more than any stated margin, and it's otherwise too close to tell if one is within that margin. Signs are counted likewise. A percentage is null where the mean size is within the margin. Agreement between methods doesn't show that they're right.", "quantities": [{"quantity": "Mo 3d5/2 binding energy from the clean face's vacuum level, in eV", "methods_and_checks": ["Plane-wave PAW DFT in VASP 6.6.1, as the difference of total energies with and without a core hole, corrected on a surface for the hole's periodic images. Each functional takes the same structure, which r²SCAN+rVV10 in our DFT code relaxed, mostly from a learned potential's proposal. Each element's binding energies are tied to one measured line, so the functionals' agreement on their size shows little, and it's their changes between members that test them. The runs have a frozen core, and on our test molecules r²SCAN's 2p shifts of Al, Si, P and S were on average 6 to 7% larger than all-electron PySCF's, by up to 0.6 eV, and some metals' were off by as large a share or more. A small shift whose initial- and final-state parts nearly cancel can be off by a larger one. A member with unlike atoms of an element gives the sort that its note names. Unless the quantity names an element, that atom can be of another element from one member to the next, as the one that binds comes first. Outside metals each face has its own zero, its vacuum level, so a change of binding energy between faces includes that of their potentials, and spectra wouldn't show it as it stands. Members can differ in their site and coverage, and their own records have the known errors."], "members": [{"member": "MoO2Cl2", "note": "3d5/2 of Mo in MoO2Cl2, bonded to 2 O and 2 Cl, and to 2 O of the surface; its own record has a doubt; its sort is unchecked against measurements. Its energy was slow to settle, probably as electrons drifted into a level that the hole pulls down, so every functional's value may include some or all of that transfer. Its values, but for PBEsol's, are from a second start, which stops sooner, with less transfer of electrons, and where a transfer is real the first may be the better.", "r²SCAN": 237.54, "HSE06": 238.39, "PBEsol": 236.95}, {"member": "MoF6", "note": "3d5/2 of Mo in MoF6, bonded to 6 F, and to 2 O of the surface; its own record has a doubt; its sort is unchecked against measurements. Its energy was slow to settle, probably as electrons drifted into a level that the hole pulls down, so every functional's value may include some or all of that transfer. Its values, but for PBEsol's, are from a second start, which stops sooner, with less transfer of electrons, and where a transfer is real the first may be the better.", "r²SCAN": 239.44, "HSE06": 240.57, "PBEsol": 238.75}, {"member": "Mo(CO)6", "note": "", "r²SCAN": 234.39, "HSE06": 234.42, "PBEsol": 234.28}], "agreement": {"margin": 0.1, "all methods": {"on_each_member's_sign": {"agree": 3, "disagree": 0}, "on_each_pair's_order": {"agree": 3, "disagree": 0}}, "HSE06 against r²SCAN": {"on_each_member's_sign": {"agree": 3, "disagree": 0}, "on_each_pair's_order": {"agree": 3, "disagree": 0}, "mean_difference": 0.67, "mean_absolute_difference_as_percent_of_the_mean_size": 0.3, "mean_absolute_difference_in_changes_between_members_as_percent_of_their_mean_size": 21.8}, "PBEsol against r²SCAN": {"on_each_member's_sign": {"agree": 3, "disagree": 0}, "on_each_pair's_order": {"agree": 3, "disagree": 0}, "mean_difference": -0.463, "mean_absolute_difference_as_percent_of_the_mean_size": 0.2, "mean_absolute_difference_in_changes_between_members_as_percent_of_their_mean_size": 11.5}}}, {"quantity": "shift of the named atom's line from the free molecule's, in eV", "methods_and_checks": ["Plane-wave PAW DFT in VASP 6.6.1, as the difference of total energies with and without a core hole, corrected on a surface for the hole's periodic images. Each functional takes the same structure, which r²SCAN+rVV10 in our DFT code relaxed, mostly from a learned potential's proposal. Each element's binding energies are tied to one measured line, so the functionals' agreement on their size shows little, and it's their changes between members that test them. The runs have a frozen core, and on our test molecules r²SCAN's 2p shifts of Al, Si, P and S were on average 6 to 7% larger than all-electron PySCF's, by up to 0.6 eV, and some metals' were off by as large a share or more. A small shift whose initial- and final-state parts nearly cancel can be off by a larger one. A member with unlike atoms of an element gives the sort that its note names. Unless the quantity names an element, that atom can be of another element from one member to the next, as the one that binds comes first. Outside metals each face has its own zero, its vacuum level, so a change of binding energy between faces includes that of their potentials, and spectra wouldn't show it as it stands. Members can differ in their site and coverage, and their own records have the known errors."], "members": [{"member": "MoO2Cl2", "note": "3d5/2 of Mo in MoO2Cl2, bonded to 2 O and 2 Cl, and to 2 O of the surface; counted from free MoO2Cl2's Mo bonded to 2 O and 2 Cl; its own record has a doubt; its sort is unchecked against measurements. Its energy was slow to settle, probably as electrons drifted into a level that the hole pulls down, so every functional's value may include some or all of that transfer. Its values, but for PBEsol's, are from a second start, which stops sooner, with less transfer of electrons, and where a transfer is real the first may be the better.", "r²SCAN": -2.08, "HSE06": -1.89, "PBEsol": -2.19}, {"member": "MoF6", "note": "3d5/2 of Mo in MoF6, bonded to 6 F, and to 2 O of the surface; counted from free MoF6's Mo bonded to 6 F; its own record has a doubt; its sort is unchecked against measurements. Its energy was slow to settle, probably as electrons drifted into a level that the hole pulls down, so every functional's value may include some or all of that transfer. Its values, but for PBEsol's, are from a second start, which stops sooner, with less transfer of electrons, and where a transfer is real the first may be the better.", "r²SCAN": -4.23, "HSE06": -4.26, "PBEsol": -4.16}, {"member": "Mo(CO)6", "note": "", "r²SCAN": -0.45, "HSE06": -0.43, "PBEsol": -0.51}], "agreement": {"margin": 0.1, "all methods": {"on_each_member's_sign": {"agree": 3, "disagree": 0}, "on_each_pair's_order": {"agree": 3, "disagree": 0}}, "HSE06 against r²SCAN": {"on_each_member's_sign": {"agree": 3, "disagree": 0}, "on_each_pair's_order": {"agree": 3, "disagree": 0}, "mean_difference": 0.06, "mean_absolute_difference_as_percent_of_the_mean_size": 3.6, "mean_absolute_difference_in_changes_between_members_as_percent_of_their_mean_size": 5.8}, "PBEsol against r²SCAN": {"on_each_member's_sign": {"agree": 3, "disagree": 0}, "on_each_pair's_order": {"agree": 3, "disagree": 0}, "mean_difference": -0.0333, "mean_absolute_difference_as_percent_of_the_mean_size": 3.6, "mean_absolute_difference_in_changes_between_members_as_percent_of_their_mean_size": 4.8}}}, {"quantity": "O 1s binding energy from the clean face's vacuum level, in eV", "methods_and_checks": ["Plane-wave PAW DFT in VASP 6.6.1, as the difference of total energies with and without a core hole, corrected on a surface for the hole's periodic images. Each functional takes the same structure, which r²SCAN+rVV10 in our DFT code relaxed, mostly from a learned potential's proposal. Each element's binding energies are tied to one measured line, so the functionals' agreement on their size shows little, and it's their changes between members that test them. The runs have a frozen core, and on our test molecules r²SCAN's 2p shifts of Al, Si, P and S were on average 6 to 7% larger than all-electron PySCF's, by up to 0.6 eV, and some metals' were off by as large a share or more. A small shift whose initial- and final-state parts nearly cancel can be off by a larger one. A member with unlike atoms of an element gives the sort that its note names. Unless the quantity names an element, that atom can be of another element from one member to the next, as the one that binds comes first. Outside metals each face has its own zero, its vacuum level, so a change of binding energy between faces includes that of their potentials, and spectra wouldn't show it as it stands. Members can differ in their site and coverage, and their own records have the known errors."], "members": [{"member": "MoO2Cl2", "note": "1s of O in MoO2Cl2, bonded to Mo, and to Hf of the surface; its sort is unchecked against measurements", "r²SCAN": 535.73, "HSE06": 535.78, "PBEsol": 535.77}, {"member": "Mo(CO)6", "note": "", "r²SCAN": 539.29, "HSE06": 539.29, "PBEsol": 539.24}], "agreement": {"margin": 0.1, "all methods": {"on_each_member's_sign": {"agree": 2, "disagree": 0}, "on_each_pair's_order": {"agree": 1, "disagree": 0}}, "HSE06 against r²SCAN": {"on_each_member's_sign": {"agree": 2, "disagree": 0}, "on_each_pair's_order": {"agree": 1, "disagree": 0}, "mean_difference": 0.025, "mean_absolute_difference_as_percent_of_the_mean_size": 0.0, "mean_absolute_difference_in_changes_between_members_as_percent_of_their_mean_size": 1.4}, "PBEsol against r²SCAN": {"on_each_member's_sign": {"agree": 2, "disagree": 0}, "on_each_pair's_order": {"agree": 1, "disagree": 0}, "mean_difference": -0.005, "mean_absolute_difference_as_percent_of_the_mean_size": 0.0, "mean_absolute_difference_in_changes_between_members_as_percent_of_their_mean_size": 2.5}}}, {"quantity": "shift from the substrate's own line, of a surface atom that the species has changed, in eV", "methods_and_checks": ["Plane-wave PAW DFT in VASP 6.6.1, as the difference of total energies with and without a core hole, corrected on a surface for the hole's periodic images. Each functional takes the same structure, which r²SCAN+rVV10 in our DFT code relaxed, mostly from a learned potential's proposal. Each element's binding energies are tied to one measured line, so the functionals' agreement on their size shows little, and it's their changes between members that test them. The runs have a frozen core, and on our test molecules r²SCAN's 2p shifts of Al, Si, P and S were on average 6 to 7% larger than all-electron PySCF's, by up to 0.6 eV, and some metals' were off by as large a share or more. A small shift whose initial- and final-state parts nearly cancel can be off by a larger one. A member with unlike atoms of an element gives the sort that its note names. Unless the quantity names an element, that atom can be of another element from one member to the next, as the one that binds comes first. Outside metals each face has its own zero, its vacuum level, so a change of binding energy between faces includes that of their potentials, and spectra wouldn't show it as it stands. Members can differ in their site and coverage, and their own records have the known errors."], "members": [{"member": "MoO2Cl2", "note": "4f7/2 of surface Hf bonded to 6 O, and to O of the species; its sort is unchecked against measurements", "r²SCAN": 0.22, "HSE06": 0.25, "PBEsol": 0.2}, {"member": "MoF6", "note": "4f7/2 of surface Hf bonded to 6 O, and to F of the species; its sort is unchecked against measurements", "r²SCAN": 0.27, "HSE06": 0.3, "PBEsol": 0.25}, {"member": "Mo(CO)6", "note": "4f7/2 of surface Hf bonded to 6 O, and to O of the species; its sort is unchecked against measurements", "r²SCAN": 0.31, "HSE06": 0.34, "PBEsol": 0.3}], "agreement": {"margin": 0.1, "all methods": {"on_each_member's_sign": {"agree": 3, "disagree": 0}, "on_each_pair's_order": {"agree": 0, "disagree": 0, "too_close_to_tell": 3}}, "HSE06 against r²SCAN": {"on_each_member's_sign": {"agree": 3, "disagree": 0}, "on_each_pair's_order": {"agree": 0, "disagree": 0, "too_close_to_tell": 3}, "mean_difference": 0.03, "mean_absolute_difference_as_percent_of_the_mean_size": 11.2, "mean_absolute_difference_in_changes_between_members_as_percent_of_their_mean_size": null}, "PBEsol against r²SCAN": {"on_each_member's_sign": {"agree": 3, "disagree": 0}, "on_each_pair's_order": {"agree": 0, "disagree": 0, "too_close_to_tell": 3}, "mean_difference": -0.0167, "mean_absolute_difference_as_percent_of_the_mean_size": 6.3, "mean_absolute_difference_in_changes_between_members_as_percent_of_their_mean_size": null}}}]}